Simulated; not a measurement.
{"formula": "Ho3CuSnS7", "space_group": "P6_3", "property": "elastic stiffness", "method": {"name": "r²SCAN, from the stresses under strains of about 1% with the atoms relaxed, at 0 K", "program": "our DFT code", "known_error": "In our tests of r²SCAN on semiconductors and insulators without moments, the bulk modulus was typically 6% from the measured one (167 crystals), and the shear modulus 4%, mostly too high (57)."}, "notes": ["The constants are the independent ones, in Voigt's notation, with x along a and y in the plane of a and b.", "The first three moduli are a polycrystal's, as Hill's means of Reuss's and Voigt's bounds, and they give the sound speeds and the Debye temperature. The hydrostatic bulk modulus is a single crystal's, in the limit of zero pressure. The minimum conductivity is Cahill's estimate of what vibrations alone would carry in the same solid fully disordered, at high temperature, and isn't the crystal's.", "An elastically stable crystal can still have unstable vibrations.", "With 4f held in the core, any softening from those electrons' order or their response to a strain is left out. In our tests on 19 such crystals of trivalent lanthanides, eight of them elements, the bulk modulus was typically 4% from the measured one.", "The values leave out spin–orbit coupling.", "The remaining notes are on the crystal's structure and ground state.", "Ho is calculated as trivalent, with its 4f electrons held in the core, so their moment and levels are left out. Its PAW file is pslibrary's, regenerated with an added f projector that was set by agreement with VASP.", "r²SCAN puts Cu's and Ag's filled d levels too high, so such a compound's gap is typically 0.6 to 1.1 eV too narrow, and can close.", "The ground state's values with spin–orbit coupling are our DFT code's without it, plus the changes that VASP finds in r²SCAN, since our DFT code can't add it with our PAW files that hold 4f electrons in the core."], "structure": {"cell": {"a": 9.67, "c": 6.24}, "sites": [["Ho", "6c", 0.1542, 0.3603, 0], ["Cu", "2a", 0, 0, 0.1189], ["Sn", "2b", "1/3", "2/3", 0.4354], ["S", "2b", "1/3", "2/3", 0.8172], ["S", "6c", 0.082, 0.5599, 0.2533], ["S", "6c", 0.1178, 0.2621, 0.5842]], "relaxed_in": "r²SCAN", "starting_structure": "a calculated one from the Materials Project"}, "values": {"bulk_modulus_GPa": 66.6, "shear_modulus_GPa": 31.5, "young_modulus_GPa": 81.6, "poisson_ratio": 0.3, "elastically_stable": true, "elastic_constants_GPa": {"C11": 118, "C12": 43.5, "C13": 49.1, "C33": 85.2, "C44": 31.6}, "density_g_per_cm3": 5.92, "hydrostatic_bulk_modulus_GPa": 65.9, "bulk_modulus_bounds_GPa": [65.9, 67.2], "shear_modulus_bounds_GPa": [30.9, 32.1], "universal_anisotropy_index": 0.21, "bulk_over_shear_modulus": 2.11, "young_moduli_along_x_y_z_GPa": [87.3, 87.3, 55.4], "linear_compressibilities_along_x_y_z_per_TPa": [4.03, 4.03, 7.09], "longitudinal_sound_speed_km_per_s": 4.28, "transverse_sound_speed_km_per_s": 2.31, "mean_sound_speed_km_per_s": 2.57, "debye_temperature_K": 278, "minimum_lattice_thermal_conductivity_W_per_m_K": 0.65}, "measured": ["Measured: density 6.01 g/cm³ (hexagonal, calculated from X-ray cell).", "Measured: density 6.01 g/cm³ (hexagonal, X-ray density)."], "ground_state": {"method": "r²SCAN", "program": "our DFT code", "energy_above_hull_meV_per_atom": 21, "magnetic_order_without_4f_moments": "none"}, "run_times": {"this_property": ["Our DFT code, r²SCAN relaxation in a fixed cell for the elastic constants, 5 runs (24 atoms, 45 k-points): from 18 s (3 steps) to 77 s (5 steps) on 16 vCPUs (AMD EPYC), summing to 3.7 min."]}}